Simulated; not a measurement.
{"film": "amorphous Ga–Zn oxide (Ga:Zn = 1:2)", "defect": "one or two trapped holes", "series": "Trapped holes in amorphous Ga–Zn oxide (Ga:Zn = 1:2), from site to site", "method": "Plane-wave PAW DFT in our DFT code, at the one k-point (¼, ¼, ¼) and at the film's own fixed lattice. r²SCAN found the structures, with the middle of a smooth cutoff at 330 eV in the searches and then at 540 eV. HSE06, DD-PBE0 and HISS are single points at those structures, at 510 eV. DD-PBE0 has 1/ε∞ = 0.302 of exact exchange, by the film's calculated ε∞, and HISS is a double range-separated hybrid. An even number of electrons was relaxed without spin, and then tested for a lower magnetic state in r²SCAN, but not in the hybrids. \"HSE06, relaxed\" is no single point, but has each structure converged again in HSE06. At each charge DFT relaxed starting structures about the site. Where a first round of those gave a form of the wanted sort, with an even number of electrons, a learned potential proposed more. The lowest form of that sort was taken, which needn't be the lowest in the cell. Where hops were searched, it then settled, step by step, into any lower minimum that it reaches with its charge kept, either over less than 0.2 eV or, if that minimum is no hop away, by a way no higher than its lowest hop. The film wasn't annealed about it. No atom comes or goes, and charge 0 is the perfect film. At +2 two O are bonded, as a peroxide. The first starts lay within about 3.5 Å of the chosen O, and were followed wherever they relaxed to. At +1 one hole is trapped, within 4.2 Å of the chosen O, and may lie on other atoms. A single hole counts as trapped if two atoms have at least 0.45 of its spin in r²SCAN, by Hirshfeld's moments. r²SCAN tends to spread a hole, and to distort the film too little about it. It may find none where a hybrid would, and the hybrids' single points may bind one too weakly. That, or a missed form, would make the correlation energy U too low. So a hole was also relaxed in HSE06 directly, with the metals pushed back from one O near the defect, and the spin set there. It began from r²SCAN's lowest minimum, or from the form with no hole, and r²SCAN's starts may include its result. In \"HSE06, relaxed\", levels and comparisons between sites take the lower of the two forms, unless that hole went over 4.2 Å away. Where it's over 0.1 eV the lower, those comparisons leave out the other methods' values that involve this charge, as a film's means always do. They leave out those values in every method where HSE06's hole didn't stay at the defect, and r²SCAN's lies over 0.2 eV above one that spread or went elsewhere. A formation energy has the Fermi level at the same method's conduction edge and has Kumagai and Oba's correction for a charge's images. A level (q/q′) is the Fermi level at which those charges' lowest forms tie. Unless they say otherwise, levels are counted from the same method's conduction edge in the perfect cell, with its atoms at rest, so a positive one is in the band. The valence edge is that cell's highest filled level, and a level under it means that the holes would rather be in the band. Two charges' forms may lie at different places, and what is calculated from both then includes the energy of that move. The edges are from a 2×2×2 mesh through Γ. Electrons that spread over more than a quarter of the atoms are the band's, and give no value. Atoms' charges and spins, lengths and harmonic wavenumbers are r²SCAN's, the last with all but the defect's own atoms held. A free energy adds the ideal gases, those atoms' modes and an O₂'s spin states, less the chosen O's three modes for each O of the film that those atoms include or replace, and no other change in the film's vibrations or edges. To see whether the glass itself had relaxed, each of r²SCAN's forms was undone and relaxed, which can miss a gain. A form one hop away wasn't, and may include one. It's the end of a hop that was recorded, and others may end lower. In, Ga and Zn count as bonded to O, F or N within 2.65, 2.35 and 2.5 Å, and to Cl within 0.35 more. Two anions are bonded within 2.1 Å, or 2.3 with Cl. A metal's count of O leaves out an added O₂. Its bond to O is broken or made if it passes that length by 0.15 Å on both sides. Coordinates are in Å from the middle of the defect's anions, or from the O that has most of a lone hole, as are a form's distances to the chosen site and to other forms. The film's change leaves out any atom that is added or taken out, with its bonds.", "film's_making": "The film is modelled by 7 cubic, periodic and stoichiometric cells of 156 atoms, with no surface and no hydrogen of their own. A learned potential cooled each from a melt, at 30 K/ps from 1,900 to 700 K, at no pressure. Most compositions were cooled more slowly, but those like this one then tend to crystallise. 1 more of this film's cells was dropped for beginning to crystallise. r²SCAN relaxed the cells to zero pressure, though a cube keeps a shear stress of about 1 GPa, and aged them: it put a vacancy (neutral, and +2) or a proton at each O, or a hydride beside each metal atom, relaxed, undid that and relaxed again, and kept any form that was over 0.04 eV lower with no O–O or metal–metal bond. A wider search can still find lower ones. A sputtered or ALD film isn't made so, and its structure may differ.", "known_errors": "At 30 sites of ten such defects in three compositions, r²SCAN's search was repeated with up to twice the starts and other random shakes. Of their 55 forms, 51 kept their energy within 0.05 eV. The other four differed by 0.3 to 0.5 eV (20 to 35% of r²SCAN's mean gap), two each way, so a search can miss a lower form. In cells four times as large, relaxed again in r²SCAN at the lower cutoff and with no new search, 55 formation energies moved by 0.13 eV, and 39 levels by 0.12 (root mean squares; both about 9% of that gap). Those of charged added O, of two holes and of two trapped electrons moved by up to 0.5. One lone hole spread further there. At the same structures, 16 r²SCAN levels differed in VASP by 0.04 eV, and 47 formation energies by 0.08 (root mean squares; 3 and 6% of that gap). From each method's conduction edge, 27 two-electron levels of added O, and of N, F or Cl in an O's place, lay on average 0.60 eV higher in r²SCAN than in the RPA with G₀W₀'s edge, and 0.42 higher in HSE06 (20 and 14% of G₀W₀'s gap). DD-PBE0's and HISS's differed from the RPA's by 2 and 4% of it (root mean squares).", "lab_check": "No energy or level of this defect in an amorphous film was compared with a measurement, so those and their trends with composition are unchecked. We found no sound measured energy of a peroxide of In, Ga or Zn. In crystals, the enthalpies of making Li₂O₂, SrO₂ and BaO₂ from their metals' oxides and O₂ were compared with measured ones, at 298 K and with r²SCAN's harmonic modes. HSE06's were too high by 0.29 eV for each added O (a root mean square; 49% of their size), which misses our bar of 0.2 eV, DD-PBE0's by 49%, HISS's by 41% and r²SCAN's by 27%. HSE06's changes between metals were off by 17% of the measured changes, within our bar of 50%. In crystalline β-Ga₂O₃ a spin resonance is put down to a hole that traps itself on one O, though that is disputed. r²SCAN's search found none there, which is a miss. HSE06's direct relaxation was added after that, and so doesn't count, but traps one, with its level 0.14 eV (3% of the gap) over the valence edge. HSE06's gap of amorphous InGaZnO₄ is 21% under measured ones, and DD-PBE0's and HISS's are 8 to 9% over.", "cell": {"atoms": "Ga24 Zn48 O84", "side_Å": 12.45, "film's_density_g/cm³": 5.14}, "site": "cell 2, site 87, an O that was chosen for having the largest share of its cell's highest filled level in r²SCAN", "that_O_in_the_perfect_film": {"its_metals_(and_how_many_O_each_has)": "Ga at 1.82 Å (4 O), Zn at 1.90 Å (4 O), Zn at 1.92 Å (5 O)", "Bader_charge_e": -1.3, "electron's_potential_energy_over_the_mean_at_O_eV": 0.66, "atoms_within_3.5_Å_of_it_xyz": "O 0.00 0.00 0.00; Ga -1.41 -0.87 -0.75; Zn 1.25 1.39 -0.33; Zn 0.12 -0.11 1.91; O 2.01 -0.99 1.70; O -0.64 -1.39 -2.38; O 0.00 2.88 -0.47; O -1.65 1.36 2.04; O -2.90 0.16 -0.66; O -0.95 -1.63 2.43; O -2.03 -2.54 -0.18; O 2.36 -1.79 -1.45; Ga 2.86 -1.75 0.25; Zn -2.91 1.66 0.51; Zn -0.74 3.03 1.33; Ga -0.96 -3.03 1.28; Zn 0.81 -2.71 -2.02; O 2.61 1.63 -1.65"}, "cell's_gap_eV": {"r²SCAN": 1.56, "HSE06": 2.76, "DD-PBE0": 3.97, "HISS": 3.69, "HSE06, relaxed": 2.79}, "calculated_static_permittivity_in_the_correction": 10.6, "charges": [{"charge": "+2", "starting_structures": "49, of which 2 shared their charge with a band, or had no bond to hold it", "it_is": "a peroxide ion", "bonds": ["O–O at 1.490 Å"], "its_anions": [{"atom": "O", "its_metals_(and_how_many_O_each_has)": "Zn at 1.94 Å (4 O), Zn at 1.95 Å (4 O)", "Bader_charge_e": -0.67}, {"atom": "O", "its_metals_(and_how_many_O_each_has)": "Ga at 1.92 Å (4 O), Zn at 2.15 Å (4 O)", "Bader_charge_e": -0.73}], "from_the_chosen_site_Å": 1.84, "film's_change": {"furthest_move": "Ga by 1.15 Å", "move_over_0.5_Å": "1 Ga, 1 O and 1 Zn", "bonds_broken": "1 Ga–O", "bonds_made": "1 Ga–O and 2 Zn–O"}, "atoms_within_3.5_Å_xyz": "O -0.52 0.34 -0.41; O 0.52 -0.34 0.41; Zn -1.72 0.63 1.09; Ga 1.72 -1.15 -0.86; Zn 0.02 2.08 -1.11; Zn 2.15 0.95 0.96; O -0.48 1.21 2.59; O 1.26 2.57 0.48; O 0.99 -1.25 -2.45; O 2.90 0.31 -0.75; O -0.88 -2.87 -0.49; Zn 0.37 -0.60 3.00; O -2.63 -1.01 1.27; Zn -0.67 -2.17 -2.57; O 2.35 -2.54 0.15; Zn 0.56 -3.34 0.81", "its_own_atoms'_wavenumbers_cm⁻¹": [867, 520, 479, 378, 309, 223], "formation_energy_eV": {"r²SCAN": 3.35, "HSE06": 3.82, "DD-PBE0": 4.87, "HISS": 4.79, "HSE06, relaxed": 3.83}, "of_which_the_images'_correction_in_r²SCAN_eV": 0.45}, {"charge": "+1", "starting_structures": "12, of which 12 spread the hole over many atoms", "no_form_in_r²SCAN": "r²SCAN found none here.", "the_hole_as_it_relaxed_in_HSE06_directly,_with_that_method's_lengths_and_spins": {"atoms_with_at_least_0.1_of_the_hole's_spin": [{"atom": "O", "its_metals_(and_how_many_O_each_has)": "Ga at 1.89 Å (4 O), Zn at 2.10 Å (4 O), Zn at 2.33 Å (5 O), Zn at 2.46 Å (5 O)", "spin": 0.64}, {"atom": "O", "its_metals_(and_how_many_O_each_has)": "Ga at 1.89 Å (4 O), Zn at 1.93 Å (5 O), Zn at 1.94 Å (4 O)", "spin": 0.25, "from_the_first_Å": 2.37}], "from_the_chosen_site_Å": 2.62, "from_the_other_charges'_forms_Å": {"+2": 0.8}, "film's_change": {"furthest_move": "Zn by 0.49 Å", "bonds_made": "1 Zn–O"}, "formation_energy_eV": {"HSE06, relaxed": 2.34}}}], "levels_from_the_conduction_edge_eV": {"(+2/0)": {"r²SCAN": -1.67, "HSE06": -1.91, "DD-PBE0": -2.44, "HISS": -2.39, "HSE06, relaxed": -1.92}, "(+2/+1)": {"HSE06, relaxed": -1.49}, "(+1/0)": {"HSE06, relaxed": -2.34}}, "those_levels_over_the_valence_edge_eV": {"(+2/0)": {"r²SCAN": -0.11, "HSE06": 0.85, "DD-PBE0": 1.54, "HISS": 1.3, "HSE06, relaxed": 0.87}, "(+2/+1)": {"HSE06, relaxed": 1.3}, "(+1/0)": {"HSE06, relaxed": 0.45}}, "correlation_energy_U,_the_second_electron's_level_less_the_first's_eV": {"HSE06, relaxed": -0.85}, "notes": ["In r²SCAN the level (+2/0) is under the valence edge, so that charge's holes would rather be in the band."], "note_on_the_runs": "A run of rough relaxations has up to four, with the time of all and the steps of the longest.", "run_times": ["rough r²SCAN relaxations of a search, in our DFT code, 27 runs (156 atoms): 60 to 1,346 s each on 4 vCPUs (AMD EPYC, Intel Xeon).", "relaxations with a learned potential, and not DFT (156 atoms): 5 s on one shared H100.", "r²SCAN relaxation and single point, in our DFT code, 2 runs (156 atoms): 194 to 346 s each on 8 vCPUs (AMD EPYC, Intel Xeon).", "single points in HSE06, DD-PBE0, HISS, with the search for lower states, in our DFT code (156 atoms): 35 s on one H100.", "HSE06 relaxation and single point, in our DFT code, 2 runs (156 atoms): 22 to 59 s each on one H100.", "r²SCAN force constants by finite differences, in our DFT code, 2 runs (156 atoms): 452 to 624 s each on 8 vCPUs (Intel Xeon).", "single points in HSE06, DD-PBE0, HISS, with the search for lower states, in our DFT code (156 atoms): 1,598 s on 16 vCPUs (Intel Xeon).", "HSE06 relaxation and single point, in our DFT code (156 atoms): 1,850 s on 16 vCPUs (Intel Xeon).", "single points in r²SCAN, HSE06, DD-PBE0, HISS, with the search for lower states, in our DFT code (156 atoms): 100 s on one H100.", "single points in HSE06, with the search for lower states, in our DFT code (156 atoms): 37 s on one H100."]}